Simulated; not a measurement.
{"formula": "Ta6RhSb", "space_group": "Pm-3", "property": "optical response and colour of a metal", "method": {"name": "r²SCAN", "program": "dft", "known_error": "In our tests on 21 metals, its reflectance near 633 nm missed the measured one by 4 percentage points in the median, but by 19 to 28 in copper, TiN and AuAl₂, and in an earlier test by 38 in VN."}, "notes": ["The spectrum is that of independent particles, without local fields or spin–orbit coupling. The free electrons' damping isn't calculated, but taken as 0.1 eV. The transitions between bands are smeared by 0.1 eV, and their lifetimes, which would smooth peaks and dips, are left out.", "A reflectance is a flat surface's at normal incidence, and the colour is that of its mirror reflection in daylight. They and ε are means over polarisations. The film is free-standing and has that mean ε, and the sunlight is AM1.5G. The sphere is far smaller than the wavelength, and a value for a range is a mean over photon energy.", "The lowest plasmon is taken as the first energy at which ε₁ rises through zero with an ε₂ under 2, or under 5 if that zero is sharp. The strongest peak of energy loss can lie far higher. Over 8 eV ε₁ often grazes zero, so the plasmon can be many eV wide, and another zero could have counted. Its energy hasn't been tested against measurement."], "values": {"unscreened_plasma_energy_of_free_electrons_eV": 2.72, "lowest_plasmon_eV": 21.44, "interband_onset_eV": null, "reflectance_percent": {"450 nm": 56, "550 nm": 64, "633 nm": 67, "650 nm": 67}, "permittivity_at_633_nm": {"ε1": -6.3, "ε2": 42}, "interband_ε2": {"0.5 eV": 78, "0.75 eV": 46, "1 eV": 39, "1.25 eV": 42, "1.5 eV": 41, "2 eV": 39, "3 eV": 18, "5 eV": 13}, "plasmonic_quality_−ε1/ε2_at_633_nm": 0.15, "colour_CIELAB": {"L*": 84, "a*": 0, "b*": 7, "C*": 7}, "sunlight_absorbed_by_an_opaque_piece_percent": 38, "daylight_through_a_10_nm_film_percent": 14, "absorption_of_a_small_sphere_in_water_um2_per_um3": {"400 to 700 nm": 11, "700 to 1350 nm": 3.0}, "mean_interband_ε2_from_800_to_2500_nm": 45}, "structure": {"cell": {"a": 5.215}, "sites": [["Ta", "6f", 0.2467, 0, 0.5], ["Rh", "1a", 0, 0, 0], ["Sb", "1b", 0.5, 0.5, 0.5]], "relaxed_in": "r²SCAN", "starting_structure": "a calculated one from the Open Quantum Materials Database"}, "ground_state": {"method": "r²SCAN", "program": "dft", "energy_above_hull_meV_per_atom": 91, "magnetic_order": "none"}, "notes_on_the_results": {"notes": ["The mean ε₁ first rises through zero at 0.75 eV, but with an ε₂ of 47 that is too damped to count as a plasmon. The lowest zero that is sharp, or has little loss, is the plasmon at 21.44 eV.", "The mean ε₂ of the transitions between bands is already over 1 at 0.3 eV, the lowest energy that is looked at, so no onset is given. A clear window, in which it stays under 1 just above the plasmon, is looked for only where the plasmon lies under 5 eV.", "The absorption of a small sphere of it in water has no strong, clear peak between 0.5 and 5 eV, but rises to 41 μm² per μm³ by 5 eV. The sphere's plasmon needs ε₁ near −3.5 and a small ε₂."]}, "run_times": {"this_property": ["r²SCAN single point with independent-particle optics (8 atoms, 432 k-points, 136 bands, k·p interpolation between the k-points): 48 s on 4 vCPUs (AMD EPYC)."]}}